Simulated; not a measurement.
{"property": "how strain changes a hop's barrier", "host": "orthorhombic Si2N2O", "formula": "Si2N2O", "defect": "an interstitial Zn", "symbol": "Zn_i", "method": "Plane-wave PAW DFT, in a supercell of 160 sites with one k-point away from Γ, Gaussian smearing of 0.01 eV and no symmetry, at 0 K and without vibrations, dispersion or spin–orbit coupling. The starts are the lowest form and the highest saddle of the lowest path for long-range travel that a search with elastic bands had found in r²SCAN, without strain and with an older build. r²SCAN relaxed the atoms to 0.005 eV/Å without strain, and to 0.01 at each strain of the series. The saddle, to twice those forces, came from a minimum-mode search that tested its curvature and order once but not its ends, and was mostly followed by relaxations across that mode and our own Newton steps along it. HSE06 and PBEsol each moved the atoms again, without strain. Each method has its own lattice and elastic constants, and its cutoff's middle is 570 eV in r²SCAN, 510 eV in HSE06 and 510 eV in PBEsol. Each relaxed cell was searched for lower electronic states. A strained one starts from the unstrained structure and magnetic order, so another form may come lower under strain. Dipoles come from the stress less the perfect supercell's, averaged over the defect's own symmetry.", "known_error": "This kind missed its check against measurements. The main methods missed five measured migration volumes, all small, by 93% of their mean size on average. Only one was in a host with a gap, germanium, where r²SCAN has the right sign but over twice the size. No saddle's anisotropy was checked. A migration volume can depend on the supercell's size, mostly in oxides and Ge. In r²SCAN a larger supercell changed 13 of 77 migration volumes by over 10% and 0.5 Å³, with a median of 19% among those. Ten of them were among the 32 in oxides, and two among the five in Ge.", "definitions": "Strain and stress are positive in tension. The conventional cell's a lies along x and its b in the plane of x and y, and tensors are listed as xx, yy, zz, yz, xz and xy. The elastic dipole is minus the formation energy's slope in the strain, with the atoms' chemical potentials fixed. The relaxation volume is that energy's slope in the pressure, where 1 Å³ is 6.24 meV/GPa. It's the crystal's change of volume at a fixed number of sites. An atom's listed neighbours are only its nearest, and may leave out bonds that are over about a tenth longer. The barrier is the saddle's energy over the lowest form's, which needn't lie beside it, and leaves out the defect's formation. The migration dipole is the saddle's less the mean over the lowest form's orientations, and a positive migration volume means that pressure raises the barrier. Under biaxial strain the crystal is a film on the named plane with a free face, and under uniaxial stress a bar along the named direction with free sides, both by linear elasticity.", "notes": ["This charge needn't be the stable one at a given Fermi level.", "Without strain, one such path runs only along one line, or any equivalent one, and the search found none as low that spreads further."], "host_crystal": {"space_group": "Cmc2_1", "a_b_c_Å": {"r²SCAN": [8.885, 5.501, 4.856], "HSE06": [8.887, 5.506, 4.857], "PBEsol": [8.92, 5.517, 4.864]}, "volume_per_atom_Å3": {"r²SCAN": 11.87, "HSE06": 11.88, "PBEsol": 11.97}, "bulk_modulus_GPa": {"r²SCAN": 134, "HSE06": 143, "PBEsol": 123}, "elastic_constants_in_r²SCAN_GPa": {"C11": 322, "C12": 78, "C13": 51, "C22": 245, "C23": 31, "C33": 338, "C44": 144, "C55": 64, "C66": 79}, "band_gap_eV": {"r²SCAN": 5.63, "HSE06": 6.59, "PBEsol": 4.95}, "gap_under_pressure_meV_per_GPa": {"r²SCAN": 66.4, "HSE06": 57.8, "PBEsol": 64.8}}, "lowest_form": {"charge": 0, "net_spin_μB": 0, "structure_in_r²SCAN": {"point_group_within_0.1_Å": "m", "in_words": "One Zn lies between the sites, with 2 O at 2.52 to 2.54 Å, 2 N at 2.72 Å, 4 Si at 2.90 to 2.98 Å, 4 N at 2.94 to 2.98 Å and 1 O at 2.96 Å. The host's other largest moves are O by 0.35 Å.", "nearest_atoms_Å": ["Zn 0.00 0.00 0.00", "O 0.00 2.47 -0.49", "O 0.00 -1.09 2.29", "N -2.04 -1.56 -0.90", "N 2.04 -1.55 -0.90", "Si -2.88 -0.27 -0.11", "Si 2.89 -0.27 -0.11", "N 2.51 1.25 -0.86", "N -2.51 1.25 -0.87", "O 0.00 -1.08 -2.76", "Si -1.59 2.52 -0.13", "N -2.52 -0.15 1.58", "N 2.53 -0.15 1.58", "Si 1.59 2.52 -0.13"]}, "Bader_charges_and_volumes_in_r²SCAN": "Zn +0.10 e and 19.2 Å³; the perfect host's N -2.41 e and 17.5 Å³; the perfect host's O -1.70 e and 17.9 Å³; the perfect host's Si +3.26 e and 3.0 Å³", "elastic_dipole_eV": {"r²SCAN": [10.2, 12.0, 9.5, -1.4, 0.0, 0.0], "HSE06": [9.9, 11.4, 9.3, -1.4, 0.0, 0.0], "PBEsol": [8.8, 10.1, 8.4, -1.4, 0.0, 0.0]}, "relaxation_volume_Å3": {"r²SCAN": 12.9, "HSE06": 11.5, "PBEsol": 12.0}}, "saddle": {"charge": 0, "net_spin_μB": 0, "structure_in_r²SCAN": {"point_group_within_0.1_Å": "m", "in_words": "One Zn lies between the sites, with 1 O at 2.26 Å and 1 O at 2.62 Å. The host's other largest moves are O by 0.42 Å.", "nearest_atoms_Å": ["Zn 0.00 0.00 0.00", "O 0.00 2.14 0.71", "O 0.00 -1.63 -2.05"]}, "Bader_charges_and_volumes_in_r²SCAN": "Zn +0.11 e and 19.8 Å³", "elastic_dipole_eV": {"r²SCAN": [11.5, 15.8, 6.7, 2.1, 0.0, 0.0], "HSE06": [10.9, 15.4, 6.6, 2.3, 0.0, 0.0], "PBEsol": [10.0, 13.9, 5.7, 1.6, 0.0, 0.0]}, "relaxation_volume_Å3": {"r²SCAN": 14.2, "HSE06": 12.6, "PBEsol": 13.3}}, "hop": {"largest_moves_between_its_ends": "Zn by (0.0, -1.1, 2.4) Å", "barrier_eV": {"r²SCAN": 0.47, "HSE06": 0.48, "PBEsol": 0.43}, "migration_dipole_eV": {"r²SCAN": [1.3, 3.9, -2.8, 2.1, 0.0, 0.0], "HSE06": [1.0, 4.0, -2.7, 2.3, 0.0, 0.0], "PBEsol": [1.2, 3.8, -2.7, 1.6, 0.0, 0.0]}, "migration_volume_Å3": {"r²SCAN": 1.3, "HSE06": 1.1, "PBEsol": 1.3}, "slopes_of_the_barrier": {"meV_per_%_of_biaxial_strain": {"(0 0 1)": {"r²SCAN": -58, "HSE06": -58, "PBEsol": -57}}, "meV_per_%_of_strain_under_uniaxial_stress": {"[1 0 0]": {"r²SCAN": -4, "HSE06": -1, "PBEsol": -4}}}, "classical_rates_with_an_assumed_prefactor_of_1e13_per_s": {"at_400_°C": {"log10_of_hops_per_s": {"r²SCAN": 9.5, "HSE06": 9.4, "PBEsol": 9.7}, "factor_at_1_GPa_of_pressure": {"r²SCAN": 0.87, "HSE06": 0.89, "PBEsol": 0.87}, "range_of_the_methods_in_decades": 0.3}}}, "agreement_of_the_methods": "Each of the defect's volumes and slopes has 3 methods. Of the 4 that aren't close to zero, they agree on every sign, and their range is a median 11% of the largest size.", "series_in_r²SCAN": {"hydrostatic_pressure": {"volume_change_%": [-1.5, 0.0, 1.5], "pressure_GPa": [1.95, 0.0, -2.08], "lowest_form": {"change_in_formation_energy_meV": [168, 0, -152], "mean_distance_from_Zn_to_its_2_nearest_O_Å": [2.503, 2.529, 2.555]}, "saddle": {"change_in_formation_energy_meV": [186, 0, -168], "mean_distance_from_Zn_to_its_1_nearest_O_Å": [2.241, 2.258, 2.279]}, "barrier_eV": [0.487, 0.469, 0.453]}, "biaxial_strain_on_(0 0 1)": {"strain_%": [-2.0, -1.0, 0.0, 1.0, 2.0], "stress_GPa": [-6.44, -3.37, 0.0, 3.68, 7.53], "volume_change_per_unit_strain": 1.76, "lowest_form": {"change_in_formation_energy_meV": [447, 212, 0, -186, -348], "mean_distance_from_Zn_to_its_2_nearest_O_Å": [2.472, 2.501, 2.529, 2.556, 2.579]}, "saddle": {"change_in_formation_energy_meV": [605, 280, 0, -236, -436], "mean_distance_from_Zn_to_its_1_nearest_O_Å": [2.213, 2.233, 2.258, 2.282, 2.302]}, "barrier_eV": [0.626, 0.537, 0.469, 0.418, 0.38]}, "uniaxial_stress_along_[1 0 0]": {"strain_%": [-1.0, 0.0, 1.0], "stress_GPa": [-2.91, 0.0, 2.94], "volume_change_per_unit_strain": 0.57, "lowest_form": {"change_in_formation_energy_meV": [54, 0, -54], "mean_distance_from_Zn_to_its_2_nearest_O_Å": [2.521, 2.529, 2.536]}, "saddle": {"change_in_formation_energy_meV": [60, 0, -57], "mean_distance_from_Zn_to_its_1_nearest_O_Å": [2.252, 2.258, 2.265]}, "barrier_eV": [0.475, 0.469, 0.466]}}, "run_times": ["r²SCAN relaxation and search for lower states of the perfect supercell, in the DFT code (160 atoms): 101 s on 8 vCPUs (AMD EPYC).", "r²SCAN relaxation and search for lower states, in the DFT code (161 atoms): 463 s on 8 vCPUs (Intel Xeon).", "r²SCAN relaxations and searches for lower states under strain of the perfect supercell, in the DFT code, 3 runs (160 atoms): 156 to 574 s each on 8 vCPUs (AMD EPYC).", "r²SCAN relaxations and searches for lower states under strain, in the DFT code (161 atoms): 2,161 s on 8 vCPUs (Intel Xeon).", "r²SCAN saddle search and search for lower states, in the DFT code (161 atoms): 844 s on 8 vCPUs (AMD EPYC).", "r²SCAN saddle searches and searches for lower states under strain, in the DFT code (161 atoms): 2,659 s on 8 vCPUs (AMD EPYC).", "HSE06 relaxation and search for lower states of the perfect supercell, in the DFT code (160 atoms): 24 s on one H200.", "HSE06 relaxation and search for lower states, in the DFT code (161 atoms): 25 s on one H100.", "HSE06 saddle search and search for lower states, in the DFT code (161 atoms): 50 s on one H100.", "PBEsol relaxation and search for lower states of the perfect supercell, in the DFT code (160 atoms): 53 s on 8 vCPUs (AMD EPYC).", "PBEsol relaxation and search for lower states, in the DFT code (161 atoms): 103 s on 8 vCPUs (AMD EPYC).", "PBEsol saddle search and search for lower states, in the DFT code (161 atoms): 446 s on 8 vCPUs (Intel Xeon)."]}